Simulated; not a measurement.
{"film": "amorphous In–Ga–Zn oxide (In:Ga:Zn = 10:1:1)", "defect": "one added H", "series": "Added H atoms in amorphous In–Ga–Zn oxide (In:Ga:Zn = 10:1:1), from site to site", "method": "Plane-wave PAW DFT in our DFT code, at the one k-point (¼, ¼, ¼) and at the film's own fixed lattice. r²SCAN found the structures, with the middle of a smooth cutoff at 330 eV in the searches and then at 540 eV. HSE06, DD-PBE0 and HISS are single points at those structures, at 510 eV. DD-PBE0 has 1/ε∞ = 0.25 of exact exchange, by the film's calculated ε∞, and HISS is a double range-separated hybrid. An even number of electrons was relaxed without spin, and then tested for a lower magnetic state in r²SCAN, but in the hybrids only at saddles with a narrow gap. \"HSE06, relaxed\" is no single point, but has each structure converged again in HSE06. At each charge DFT relaxed starting structures about the site, and for a full shell that stayed there a learned potential proposed more. The lowest form at the site was taken, which needn't be the lowest in the cell. Where hops were searched, it then settled, step by step, into any lower minimum that it reaches with its electrons kept, either over less than 0.2 eV or, if that minimum is no hop away, by a way no higher than its lowest hop. Values are for the settled form unless they say otherwise. H was searched throughout one sphere, of radius 3.5 Å about an O, so its forms lie at different places. At +1 it's a hydroxyl. At −1 it was searched as H⁻ on metal, and separately as a hydroxyl beside two electrons that metals trap within 4.2 Å of the H, and a level takes the lower of those in each method unless it says otherwise. That second search mostly began by drawing two metals together as the O between them made way. It had no learned potential, hops or settling, so how fast its form arises is unknown, and charge 0 wasn't started from it. A formation energy has the Fermi level at the conduction edge, counts O from ½O₂ and H from ½H₂ at rest, and has Kumagai and Oba's correction for a charge's images. A level (q/q′) is the Fermi level at which those charges tie. Levels are counted from the same method's conduction edge in the perfect cell, with its atoms at rest, so a negative one is in the gap and a positive one in the band. That edge is at Γ, from a 2×2×2 mesh. Electrons that spread over more than a quarter of the atoms are the band's, and give no value. Atoms' shares and charges, lengths and harmonic wavenumbers are r²SCAN's. A free energy adds the ideal gas and three modes for each atom that comes or goes, and no other change in the film's vibrations or edges. To see whether the glass itself had relaxed, each full shell's form was undone, with any missing O put back in the best of up to 25 holes. A form one hop away wasn't, and may include such a gain. It's the end of one of the lowest few hops, and others may end lower. In, Ga and Zn count as bonded to O within 2.65, 2.35 and 2.5 Å, and to H within 2.45, 2.2 and 2.25. A bond to O is broken or made if it passes that by 0.15 Å on both sides. Coordinates are in Å from the O, the vacant site, the H or the middle of two H.", "film's_making": "The film is modelled by 7 cubic, periodic and stoichiometric cells of 177 atoms, with no surface and no hydrogen of their own. A learned potential cooled each from a melt, at 30 K/ps from 1,900 to 700 K, at no pressure. Most compositions were cooled more slowly, but those like this one then tend to crystallise. 1 more of this film's cells was dropped for beginning to crystallise. r²SCAN relaxed the cells to zero pressure, though a cube keeps a shear stress of about 1 GPa, and aged them: it put a vacancy (neutral, and +2) or a proton at each O, or a hydride beside each metal atom, relaxed, undid that and relaxed again, and kept any form that was over 0.04 eV lower with no O–O or metal–metal bond. A wider search can still find lower ones. A sputtered or ALD film isn't made so, and its structure may differ.", "known_errors": "At 34 sites r²SCAN's search was repeated with twice the effort and another seed. Of their 60 forms, 49 kept their energy within 0.05 eV. Seven came out lower, by up to 0.4 eV (about 30% of r²SCAN's gap), and four higher, by up to 0.75. Forms in five compositions were relaxed again in cells eight times as large, in r²SCAN at the lower cutoff and with no new search. Some bare vacancies then gave their electrons to the band, and fell by 0.4 to 1.5 eV (30% of r²SCAN's gap or more), so the small cell can hold forms that a film wouldn't. They were all three neutral ones whose filled level lay within 0.3 eV of the conduction edge, three of 13 from there to 0.7, and seven of nine at +1 within 0.6, but none of 13 deeper forms. With electrons kept at the defect, 39 levels moved by 0.05 eV (root mean square; 4% of that gap), and 81 formation energies by 0.06, but 20 others, in which more than five atoms move over 0.5 Å, by 0.18 (15%). At the same structures, 16 r²SCAN levels differed in VASP by 0.04 eV, and 40 formation energies by 0.07 (root mean squares; 3 and 5% of the gap). From each method's conduction edge, 29 levels lay on average 0.57 eV higher in r²SCAN than in the RPA with G₀W₀'s edge, and 0.40 higher in HSE06 (19 and 14% of G₀W₀'s gap). DD-PBE0's and HISS's differed from the RPA's by 2 and 5% of it (root mean squares), though their gaps are 17% wider. Those tests were made before the hydroxyl was searched at −1. With about twice the starts its energy stayed within 0.05 eV at 17 of 24 sites, fell at six, by up to 0.3 eV (about 25% of r²SCAN's gap), and rose at one, by 0.4. A site then also starts from the whole cell's other minima, which lowered about one in eight, by a median of 0.3 eV and up to 1.2. Others may be missed by as much. In cells eight times as large, 20 forms with two electrons trapped beside one H were relaxed again too. Five of the nine whose filled level lay over r²SCAN's conduction edge or within 0.3 eV of it gave them to the band, but none of 11 deeper ones. With their electrons kept, their levels moved by 0.05 eV (root mean square; 3% of r²SCAN's gap). With the hydroxyl, 13 r²SCAN levels differed in VASP by 0.02 eV (2% of the gap), and 11 lay on average 0.57 eV over the RPA's, HSE06's 0.36 over, DD-PBE0's 0.04 under and HISS's 0.06 over (19, 12, 1 and 2% of G₀W₀'s gap). The correction for images puts its whole charge at the H, which by a model of two point charges lowers its level by about 0.02 eV.", "lab_check": "We found no measured thermodynamic level or formation energy of this defect in an amorphous film, so those and their trends with composition are unchecked. r²SCAN and HSE06 make H a shallow donor in crystalline ZnO, In₂O₃ and β-Ga₂O₃, as H or muonium is observed to be, while DD-PBE0 and HISS put its (+1/−1) level 0.3 eV under β-Ga₂O₃'s conduction edge. In dense amorphous InGaZnO₄ each method makes the lowest H⁺ stabler than the lowest H⁻ up to the conduction edge, in all eight cells, and in HSE06 no neutral atom was stable at any of 58 sites, as measured carriers and muons imply. A hydroxyl beside two trapped electrons, which was searched after that check, is stabler than the cell's lowest H⁺ at the edge in one of them in DD-PBE0 and HISS, and in none in r²SCAN or HSE06. With no bar set, H⁻'s filled level there (at the 50 or so sites where it stood out from the valence band) was on average 27% shallower in HSE06 than a measured state that grows with H but may be OH's, and 3 to 6% deeper in HISS and DD-PBE0. Five of hydrogen's harmonic wavenumbers in crystalline ZnO and In₂O₃ were 5.3% from measured ones in r²SCAN (root mean square, with the stretches' anharmonicity taken out), which just misses our bar of 5%. HSE06's gap of amorphous InGaZnO₄ is 21% under measured ones, and DD-PBE0's and HISS's are 8 to 9% over.", "cell": {"atoms": "In60 Ga6 Zn6 O105", "side_Å": 13.43, "film's_density_g/cm³": 6.57}, "site": "cell 7, site 121, an O that was chosen at random, apart from its cell's others", "cell's_gap_eV": {"r²SCAN": 1.16}, "calculated_static_permittivity_in_the_correction": 14.6, "charges": [{"charge": "+1", "starting_structures": "54, of which 19 went to another place or bonding", "hydrogen_is": "a hydroxyl", "hydrogen": [{"nearest_O_Å": 0.988, "next_O_Å": 1.79, "between_those_O_Å": 2.76, "nearest_O's_metals": "Zn at 1.99 Å (5 O), In at 2.25 Å (6 O), In at 2.33 Å (5 O)", "Bader_charge_e": 0.61}], "from_the_chosen_site_Å": 3.5, "film's_change": {"furthest_move": "Zn by 0.34 Å"}, "atoms_within_3.5_Å_xyz": "H 0.00 0.00 0.00; O 0.63 -0.16 0.75; O -1.40 0.37 -1.06; Zn -0.26 -1.37 2.04; In 1.86 1.59 -1.36; In -2.83 0.38 0.46; In -0.60 -0.62 -2.82; O 1.53 2.48 0.49; In 2.56 -1.30 0.88; O 1.34 0.10 -2.71; In 1.33 1.41 2.32; O -2.25 -1.13 1.90; O -0.45 -3.08 1.00; O 1.90 -2.53 -0.89; O 3.34 -0.12 -0.79; O 0.13 0.13 3.49", "H's_wavenumbers_cm⁻¹": [3245, 1001, 848], "formation_energy_eV": {"r²SCAN": -1.37}, "of_which_the_images'_correction_in_r²SCAN_eV": 0.09, "to_add_for_a_free_energy_eV": {"for its H, against 0.05 bar of H₂": {"100 °C": 0.43}}}, {"charge": "0", "searched_without": "any start from the hydroxyl beside trapped electrons, which with one electron may be a form too, and the lowest", "starting_structures": "2, of which 1 trapped their charge elsewhere in the film and 1 gave electrons to the conduction band", "no_form": "r²SCAN found none here, and the hybrids weren't tried."}, {"charge": "−1", "searched_as": "H⁻ on metal", "starting_structures": "45, of which 3 went to another place or bonding and 19 gave electrons to the conduction band", "hydrogen_is": "H on metal", "hydrogen": [{"nearest_O_Å": 2.789, "its_metals": "In at 1.76 Å (4 O)", "Bader_charge_e": -0.39}], "from_the_chosen_site_Å": 3.08, "film's_change": {"furthest_move": "O by 2.38 Å", "move_over_0.5_Å": "4 O, 1 Zn and 2 In", "bonds_broken": "5 In–O and 1 Zn–O", "bonds_made": "2 In–O and 1 Zn–O"}, "atoms_within_3.5_Å_xyz": "H 0.00 0.00 0.00; In -0.65 1.31 -0.98; In 2.50 -0.04 -1.18; O 1.09 0.97 -2.38; O -2.05 -1.18 1.63; Zn 1.42 1.52 1.98; O 2.42 1.56 0.29; O -0.08 0.84 2.88; O -1.69 -2.01 -1.65; O -2.74 1.48 -0.35; Ga -0.77 -0.87 2.96; In 0.17 -2.95 -1.25; O -0.01 3.26 -0.75; O 0.78 -1.86 2.71; O 1.90 -1.97 -2.02; O -1.72 1.10 -2.84", "H's_wavenumbers_cm⁻¹": [1605, 611, 476], "formation_energy_eV": {"r²SCAN": 0.79}, "of_which_the_images'_correction_in_r²SCAN_eV": 0.05}, {"charge": "−1", "searched_as": "a hydroxyl beside two trapped electrons", "starting_structures": "98, of which 70 gave electrons to the conduction band and 9 went to another place or bonding", "hydrogen_is": "a hydroxyl", "hydrogen": [{"nearest_O_Å": 0.976, "next_O_Å": 2.02, "between_those_O_Å": 2.97, "nearest_O's_metals": "In at 2.20 Å (4 O), Zn at 2.30 Å (5 O), In at 2.37 Å (6 O)", "Bader_charge_e": 0.59}], "trapped_electrons": {"of_the_highest_filled_level": "In with 4 O has 22% (and gains 0.70 e), In with 4 O has 9% (and gains 0.27 e), In with 5 O has 6% (and gains 0.16 e)", "closest_of_those_metals": "In–In at 3.01 Å, against 3.68 in the perfect film"}, "from_the_chosen_site_Å": 2.97, "film's_change": {"furthest_move": "O by 2.83 Å", "move_over_0.5_Å": "9 O, 4 In, 1 Ga and 1 Zn", "bonds_broken": "9 In–O, 1 Ga–O and 1 Zn–O", "bonds_made": "5 In–O and 2 Zn–O"}, "atoms_within_3.5_Å_xyz": "H 0.00 0.00 0.00; O 0.67 0.55 -0.44; O -1.43 -0.73 1.23; Ga -0.24 -0.46 2.67; Zn 1.71 1.76 1.22; In -0.13 2.21 -1.64; O 0.42 1.25 2.53; O -2.13 1.84 -0.85; O 1.27 -1.45 2.23; In -2.83 0.75 0.82; O -1.14 -1.32 -2.55; In 2.65 0.26 -1.70; In 0.41 -2.54 -1.84; O -0.59 -3.21 -0.03; In -2.48 -2.44 0.39", "H's_wavenumbers_cm⁻¹": [3527, 874, 781], "trapped_electrons'_Kohn–Sham_level_eV": {"r²SCAN": -0.28}, "formation_energy_eV": {"r²SCAN": 0.49}, "of_which_the_images'_correction_in_r²SCAN_eV": 0.08, "relaxed_at_+1,_in_r²SCAN_at_the_lower_cutoff": {"over_the_form_given_at_+1_eV": 0.74, "film's_furthest_atom_from_its_first_place_Å": 2.19}}], "level_(+1/−1)_from_the_conduction_edge_eV": {"r²SCAN": 0.93}, "that_level_with_each_form_at_−1_eV": {"searched as H⁻ on metal": {"r²SCAN": 1.08}, "searched as a hydroxyl beside two trapped electrons": {"r²SCAN": 0.93}}, "stable_charge_at_the_conduction_edge,_before_any_hop": {"r²SCAN": "+1"}, "those_methods_agree_on_it": true, "repeats": [{"method": "Exact exchange with RPA correlation in our DFT code, on r²SCAN's orbitals, with a screening cutoff of 200 eV and at the same k-point and structures. The program warns of so coarse a mesh, but in one InGaZnO₄ cell a 2×2×2 one moved a level and two barriers by under 0.01 eV (about 1% of a barrier). The gap and the edge are G₀W₀'s, on r²SCAN, with a 2×2×2 mesh and a screening cutoff of 100 eV, and the images' correction is r²SCAN's.", "cell's_gap_eV": 2.36, "level_(+1/−1)_with_the_first_form_at_−1,_from_the_conduction_edge_eV": 0.42}], "notes": ["In the first form at −1, the film doesn't go back once the defect is undone, but in r²SCAN stays 0.37 eV over where it began.", "HSE06's relaxation of the perfect film moved an atom by 0.6 Å, so its formation energies may include a change of the film's own.", "In the second form at −1, in r²SCAN, the highest filled level lies over the conduction edge or within 0.3 eV of it, so in a larger cell the band may take its electrons.", "In the second form at −1, the film doesn't go back once the defect is undone, but in r²SCAN stays 0.84 eV over where it began."], "note_on_the_runs": "A run of rough relaxations has up to four, with the time of all and the steps of the longest.", "run_times": ["rough r²SCAN relaxations of a search, in our DFT code, 28 runs (177 to 178 atoms): 59 to 525 s each on 8 vCPUs (AMD EPYC, Intel Xeon).", "relaxations with a learned potential, and not DFT, 2 runs (178 atoms): 9 to 12 s each on one shared H100.", "rough r²SCAN relaxations of a search, in our DFT code, 30 runs (177 to 178 atoms): 155 to 4,110 s each on 4 vCPUs (AMD EPYC, Intel Xeon).", "r²SCAN relaxation and single point, in our DFT code, 5 runs (177 to 178 atoms): 516 to 1,369 s each on 8 vCPUs (Intel Xeon).", "single points in HSE06, DD-PBE0, HISS, with the search for lower states, in our DFT code, 2 runs (178 atoms): 44 to 51 s each on one H100.", "HSE06 relaxation and single point, in our DFT code, 2 runs (178 atoms): 26 to 43 s each on one H100.", "r²SCAN force constants by finite differences, in our DFT code, 3 runs (178 atoms): 208 to 1,282 s each on 8 vCPUs (AMD EPYC, Intel Xeon).", "single points in HSE06, DD-PBE0, HISS, with the search for lower states, in our DFT code (178 atoms): 884 s on 16 vCPUs (AMD EPYC).", "HSE06 relaxation and single point, in our DFT code (178 atoms): 3,373 s on 16 vCPUs (Intel Xeon).", "the molecule H₂ in each method, in our DFT code (2 atoms): 65 s on one H200.", "single point with r²SCAN, then GW, in our DFT code (177 atoms): 49 s on one H100.", "single point with r²SCAN, then the RPA, in our DFT code, 2 runs (178 atoms): 366 to 372 s each on one H100.", "rough r²SCAN relaxations of a search, in our DFT code (177 atoms): 9 s on one H200.", "r²SCAN relaxation and single point, in our DFT code (177 atoms): 16 s on one H200.", "single points in HSE06, DD-PBE0, HISS, with the search for lower states, in our DFT code (177 atoms): 48 s on one H200.", "HSE06 relaxation and single point, in our DFT code (177 atoms): 28 s on one H200.", "single points in r²SCAN, HSE06, DD-PBE0, HISS, with the search for lower states, in our DFT code (177 atoms): 148 s on one H200.", "single points in HSE06, with the search for lower states, in our DFT code (177 atoms): 44 s on one H200."]}